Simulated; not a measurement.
{"material": "HfO2 with Ti on 6.25% of the cation sites, as a (001) film at +3% biaxial strain", "series": ["Fluorite oxides with 2 Ti on cation sites, in a cell of 32 formula units, as a (001) film at +3% strain: the host changes", "HfO2 with 2 X on cation sites, in a cell of 32 formula units, as a (001) film at +3% strain: the element X changes", "HfO2 with 2 Ti on cation sites, in a cell of 32 formula units, as a (001) film: the strain changes"], "method": "Plane-wave PAW DFT in our DFT code, with static nuclei, in a neutral periodic cell of 32 formula units, Hf30Ti2O64. Structures were searched with the learned potential PET-MAD, which also proposed the steps, and relaxed on r²SCAN+rVV10's forces at the k-point (¼, ¼, ¼). Values in r²SCAN, PBEsol and LDA are each relaxed again in that functional, on its own lattice, and HSE06's are single points on the r²SCAN+rVV10 structures. Energies, gaps and charges are taken on four k-points that include Γ, after a search for lower electronic states, which also tries spin in the main method, and in the others if the gap is narrow. A gap is between the last filled and the first empty level there, a defect's included. The smooth cutoff is centred at 570 eV, or 510 eV in HSE06. The film is a bulk cell with no surfaces, whose plane is held at this strain from the same composition's stress-free polar phase (positive is tensile). It can stretch and shear out of that plane. The polar phase's long axis is a, its polar and spacer layers alternate along b, and its polar axis is c. Space groups are those of the pure oxides. Each phase was tested for a plateau by relaxing its atoms further, towards 0.001 eV/Å, and then its cell if they moved, and any fall of over 0.5 meV per formula unit was kept. The cations are in one fixed quasi-random arrangement. Coordinations are Hoppe's effective ones, with their weighted bond lengths. The search for the tetragonal phase leans against forms in which Hf and Zr lose their eighth bond, and of two searches for a sevenfold phase, one that keeps it whole is preferred to one that half collapses. Each rival phase is clamped to the same plane, in the lowest of the orientations that fit it best. The polar phase has the film's named orientation, and is listed again in its own lowest one, which is the fair match for its rivals. Lattices are in the first one's axes. The orientations that are tried follow the pure phase's shape and symmetry, so with dopants or vacancies an untried one can lie lower. The other methods keep the main one's orientations, which needn't be their lowest, as the functionals differ in how far they favour a denser one. A phase that wasn't found may last in an orientation that fits less well. Two cells' levels are lined up by the mean electrostatic potential at their O atoms. There is no vibrational, surface or interface energy.", "known_errors": ["The checks against measurements give mean differences, for r²SCAN+rVV10 unless another method is named. Our marks were set beforehand. A value's is in brackets, and changes between compositions or stresses have to be within 50% of their size, with 80% going the right way.", "The polar phase's lattice constants, against measured ones of HfO2 with Ce, Y or Zr and of ZrO2: 0.6% off on 16 values (mark 1%). This met our marks.", "The HSE06 gap, against a film of Hf0.5Zr0.5O2: 6% too high on 1 value (mark 10%). This met our marks.", "The tetragonal phase's energy over the monoclinic's at 0 K, against the heats of that change in hot HfO2 and ZrO2: 28% too high on 2 values (mark 30%); the change is 98% off. This missed our marks.", "Whether the dopants with which one lab found a high remanent polarisation (Y, La, Sr, Ba, Nd, Sm and Er) favour polar over monoclinic HfO2, at 6.25%, more than those with a low one (Al, Ga, In, Mg, Co and Ni): 42 of 42 pairs go the right way. This met our marks. The order within either group wasn't tested.", "Which way HfO2's phases move with more Y, Sr, Ba, Mg or Ce, against experiment: 5 of 6 go the right way. This met our marks. The wrong one is Mg's.", "Other dopants weren't checked, nor the effects of vacancies or strain.", "VASP's r²SCAN+rVV10 differs by 6% on 23 energies (of 36 meV per formula unit on average).", "In undoped crystals, on 33 energies (of 47 meV per formula unit on average), the differences from the RPA are 6% for r²SCAN+rVV10, 33% for r²SCAN, 13% for PBEsol, 35% for LDA and 50% for HSE06.", "A doped cell's stress-free phases are searched twice, the second time harder. So a lower form may remain.", "Another quasi-random arrangement of the dopants changed 84 energies between phases by 24% on average, and 28 meV per formula unit at most."], "energy_over_the_monoclinic_phase_meV_per_formula_unit": {"antipolar orthorhombic (Pbca)": {"r²SCAN+rVV10": 90.0, "r²SCAN": 116.3, "PBEsol": 106.8, "LDA": 92.4, "HSE06": 122.0, "methods_agree_on_the_sign": "yes"}, "best-oriented polar": {"r²SCAN+rVV10": 83.8, "r²SCAN": 93.4, "PBEsol": 101.1, "LDA": 98.2, "HSE06": 96.5, "methods_agree_on_the_sign": "yes"}}, "lowest_of_these": {"r²SCAN+rVV10": "monoclinic", "r²SCAN": "monoclinic", "PBEsol": "monoclinic", "LDA": "monoclinic", "HSE06": "monoclinic"}, "phases": {"polar orthorhombic (Pca2₁)": {"search": "PET-MAD relaxed 17 starts, of which 7 kept this phase, and r²SCAN+rVV10 refined 2.", "not_found": "In r²SCAN+rVV10 it distorted past our own limits for counting it as that phase, or changed its variant. It ended 0.33 Å rms from the pure polar phase, with 8 atoms over 0.7 Å from its sites, and 45% of the way to the monoclinic phase. That end lies at +88.1 meV per formula unit from the monoclinic phase."}, "monoclinic (P2₁/c)": {"search": "PET-MAD relaxed 18 starts, of which 18 kept this phase, and r²SCAN+rVV10 refined 2.", "r²SCAN+rVV10": {"a_b_c_A": [5.379, 5.148, 5.058], "angles_deg": [90.0, 99.5, 90.0], "volume_per_cation_site_A3": 34.53, "by_element": {"Ti": {"coordination": 5.4, "bond_A": 1.996, "bader_charge_e": 2.35}, "Hf": {"coordination": 6.6, "bond_A": 2.128, "bader_charge_e": 2.72}, "O": {"coordination": 3.4, "bond_A": 2.122, "bader_charge_e": -1.35}}, "mean_stress_in_the_plane_GPa": 4.0}, "r²SCAN": {"a_b_c_A": [5.399, 5.161, 5.071], "angles_deg": [90.0, 99.6, 90.0]}, "PBEsol": {"a_b_c_A": [5.375, 5.148, 5.058], "angles_deg": [90.0, 99.8, 90.0]}, "LDA": {"a_b_c_A": [5.325, 5.107, 5.014], "angles_deg": [90.0, 99.9, 90.0]}, "gap_eV": {"r²SCAN+rVV10": 3.38, "r²SCAN": 3.4, "PBEsol": 3.0, "LDA": 2.99, "HSE06": 4.65}}, "antipolar orthorhombic (Pbca)": {"search": "PET-MAD relaxed 17 starts, of which 17 kept this phase, and r²SCAN+rVV10 refined 1.", "r²SCAN+rVV10": {"a_b_c_A": [5.379, 5.148, 4.857], "volume_per_cation_site_A3": 33.63, "by_element": {"Ti": {"coordination": 5.9, "bond_A": 2.049, "bader_charge_e": 2.35}, "Hf": {"coordination": 6.8, "bond_A": 2.153, "bader_charge_e": 2.73}, "O": {"coordination": 3.4, "bond_A": 2.142, "bader_charge_e": -1.35}}, "mean_stress_in_the_plane_GPa": 11.9}, "r²SCAN": {"a_b_c_A": [5.399, 5.161, 4.873]}, "PBEsol": {"a_b_c_A": [5.375, 5.148, 4.856]}, "LDA": {"a_b_c_A": [5.325, 5.107, 4.81]}, "gap_eV": {"r²SCAN+rVV10": 3.24, "r²SCAN": 3.24, "PBEsol": 2.88, "LDA": 2.88, "HSE06": 4.51}}, "tetragonal (P4₂/nmc)": {"search": "PET-MAD relaxed 1 start, of which 0 kept this phase, and r²SCAN+rVV10 refined 1.", "not_found": "In r²SCAN+rVV10 it relaxed to a structure nearer to the monoclinic phase. It ended 0.06 Å rms from the pure monoclinic phase, with 0 atoms over 0.7 Å from its sites, and 8% of the way to the Pbcn phase. That end lies at +0.3 meV per formula unit from the monoclinic phase."}, "non-polar orthorhombic (Pbcn)": {"search": "PET-MAD relaxed 2 starts, of which 0 kept this phase, and r²SCAN+rVV10 refined 1.", "not_found": "In r²SCAN+rVV10 it relaxed to a structure nearer to the polar phase. It ended 0.12 Å rms from the pure polar phase, with 0 atoms over 0.7 Å from its sites, and 21% of the way to the Pbcn phase. That end lies at +83.8 meV per formula unit from the monoclinic phase."}, "best-oriented polar": {"search": "PET-MAD relaxed 18 starts, of which 18 kept this phase, and r²SCAN+rVV10 refined 1.", "r²SCAN+rVV10": {"a_b_c_A": [5.379, 5.148, 4.927], "angles_deg": [90.5, 90.0, 90.0], "volume_per_cation_site_A3": 34.11, "by_element": {"Ti": {"coordination": 5.5, "bond_A": 1.98, "bader_charge_e": 2.36}, "Hf": {"coordination": 6.4, "bond_A": 2.131, "bader_charge_e": 2.73}, "O": {"coordination": 3.2, "bond_A": 2.12, "bader_charge_e": -1.36}}, "mean_stress_in_the_plane_GPa": 7.7}, "r²SCAN": {"a_b_c_A": [5.399, 5.161, 4.953], "angles_deg": [90.5, 90.0, 90.0]}, "PBEsol": {"a_b_c_A": [5.375, 5.148, 4.924], "angles_deg": [90.5, 90.0, 90.0]}, "LDA": {"a_b_c_A": [5.325, 5.107, 4.871], "angles_deg": [90.4, 90.0, 90.0]}, "gap_eV": {"r²SCAN+rVV10": 3.5, "r²SCAN": 3.6, "PBEsol": 3.09, "LDA": 3.01, "HSE06": 4.79}}}, "r²SCAN+rVV10_structure_of_the_polar_start's_end": {"cell_A": [[10.757, 0.0, 0.0], [0.0, 10.297, 0.0], [0.786, -0.096, 9.954]], "fractional_positions": {"Ti": "0.0247 0.9794 0.0185; 0.2138 0.5137 0.2782", "Hf": "0.0241 0.0085 0.5022; 0.9903 0.2316 0.2397; 0.9742 0.2345 0.7639; 0.0289 0.5078 0.0071; 0.0088 0.4760 0.5295; 0.9754 0.7351 0.2610; 0.9901 0.7402 0.7479; 0.2376 0.0143 0.2404; 0.2256 0.0178 0.7647; 0.2630 0.2812 0.0345; 0.2732 0.2405 0.5021; 0.2386 0.5146 0.7420; 0.2739 0.7394 0.0040; 0.2613 0.7712 0.5245; 0.5106 0.9796 0.0283; 0.5230 0.0083 0.4997; 0.4909 0.2401 0.2449; 0.4723 0.2364 0.7645; 0.5268 0.5105 0.0020; 0.5139 0.4778 0.5279; 0.4770 0.7332 0.2595; 0.4875 0.7384 0.7421; 0.7418 0.0102 0.2405; 0.7222 0.0172 0.7634; 0.7629 0.2729 0.0270; 0.7740 0.2396 0.5005; 0.7276 0.5145 0.2643; 0.7398 0.5165 0.7448; 0.7725 0.7456 0.0070; 0.7635 0.7739 0.5287", "O": "0.1411 0.1371 0.1153; 0.1156 0.1420 0.3714; 0.1384 0.1433 0.6287; 0.0554 0.0915 0.8683; 0.0951 0.3886 0.1606; 0.1877 0.4061 0.4362; 0.0811 0.3972 0.6938; 0.1931 0.4169 0.9195; 0.1446 0.6380 0.1340; 0.0567 0.5897 0.3653; 0.1362 0.6358 0.6183; 0.1148 0.6466 0.8755; 0.0755 0.9018 0.1827; 0.1875 0.9088 0.4137; 0.0925 0.8919 0.6583; 0.1895 0.9080 0.9388; 0.3884 0.1230 0.1177; 0.3639 0.1065 0.3701; 0.3877 0.1078 0.6269; 0.3047 0.1616 0.8670; 0.3304 0.3694 0.2006; 0.4415 0.3329 0.4240; 0.3414 0.3607 0.6595; 0.4395 0.3483 0.9406; 0.4007 0.6229 0.1134; 0.3026 0.6451 0.3567; 0.3866 0.6168 0.6110; 0.3630 0.6104 0.8647; 0.3421 0.8639 0.1585; 0.4352 0.8437 0.4356; 0.3296 0.8535 0.6905; 0.4383 0.8406 0.9170; 0.6403 0.1338 0.1159; 0.6149 0.1416 0.3690; 0.6379 0.1435 0.6260; 0.5554 0.0955 0.8656; 0.5951 0.3896 0.1584; 0.6890 0.4026 0.4379; 0.5804 0.4002 0.6970; 0.6960 0.4175 0.9215; 0.6442 0.6409 0.1281; 0.5576 0.5929 0.3641; 0.6383 0.6351 0.6159; 0.6132 0.6445 0.8700; 0.5795 0.8971 0.1931; 0.6903 0.9141 0.4209; 0.5918 0.8912 0.6583; 0.6882 0.9062 0.9391; 0.8952 0.1032 0.1101; 0.8654 0.1057 0.3671; 0.8885 0.1080 0.6250; 0.8058 0.1601 0.8620; 0.8330 0.3469 0.1955; 0.9418 0.3326 0.4202; 0.8435 0.3618 0.6587; 0.9411 0.3464 0.9394; 0.8922 0.6030 0.1295; 0.8103 0.6517 0.3703; 0.8889 0.6182 0.6196; 0.8644 0.6166 0.8721; 0.8309 0.8454 0.1731; 0.9387 0.8462 0.4373; 0.8322 0.8545 0.6979; 0.9452 0.8479 0.9315"}}, "run_times": ["one phase's search with PET-MAD, and its r²SCAN+rVV10 relaxations in our DFT code, 5 runs (96 atoms): 180 to 421 s each on 4 vCPUs (AMD EPYC).", "one phase's search with PET-MAD, and its r²SCAN+rVV10 relaxations in our DFT code, 5 runs (96 atoms): 135 to 474 s each on 8 vCPUs (AMD EPYC).", "tighter r²SCAN+rVV10 relaxations of the phases in our DFT code, 4 runs (96 atoms): 85 to 181 s each on 8 vCPUs (Intel Xeon).", "one phase's r²SCAN+rVV10 relaxations in our DFT code as a clamped film, with starts and steps from PET-MAD, 6 runs (96 atoms): 174 to 565 s each on 8 vCPUs (AMD EPYC, Intel Xeon).", "r²SCAN+rVV10 single points in our DFT code, with a search for lower electronic states and Bader charges (96 atoms): 2,334 s on 8 vCPUs (Intel Xeon).", "the phases, bands and saddle relaxed again in r²SCAN, in our DFT code, with steps from PET-MAD (96 atoms): 370 s on 8 vCPUs (Intel Xeon).", "tighter r²SCAN relaxations of the phases in our DFT code (96 atoms): 472 s on 8 vCPUs (Intel Xeon).", "r²SCAN single points in our DFT code, with a search for lower electronic states (96 atoms): 810 s on 8 vCPUs (Intel Xeon).", "the phases, bands and saddle relaxed again in PBEsol, in our DFT code, with steps from PET-MAD (96 atoms): 373 s on 8 vCPUs (Intel Xeon).", "tighter PBEsol relaxations of the phases in our DFT code (96 atoms): 470 s on 8 vCPUs (Intel Xeon).", "PBEsol single points in our DFT code, with a search for lower electronic states (96 atoms): 226 s on 8 vCPUs (Intel Xeon).", "the phases, bands and saddle relaxed again in LDA, in our DFT code, with steps from PET-MAD (96 atoms): 235 s on 8 vCPUs (AMD EPYC).", "tighter LDA relaxations of the phases in our DFT code (96 atoms): 348 s on 8 vCPUs (Intel Xeon).", "LDA single points in our DFT code, with a search for lower electronic states (96 atoms): 160 s on 8 vCPUs (Intel Xeon).", "HSE06 single points in our DFT code, with a search for lower electronic states (96 atoms): 32 s on one H100."]}